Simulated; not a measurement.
{"formula": "SrLaMnO4", "space_group": "Cmcm", "property": "plasma frequency and Fermi velocity", "method": {"name": "r²SCAN+U (U = 1.7 eV on Mn)", "program": "The DFT code and BoltzTraP2 26.3.1", "known_error": "In our tests on 28 metals, its plasma frequencies missed the measured ones by 13% in the median and were mostly too high, most of all in the magnets Fe and FeSn, at 1.7 and 2.6 times the measured."}, "notes": ["BoltzTraP2 interpolated the bands from 9270 irreducible k-points. The sums over the Fermi surface are at 300 K, without spin–orbit coupling. The plasma frequency is Drude's, unscreened. All electrons are taken to have one mean free path λ, which isn't calculated. Correlations that make electrons heavier are left out.", "These figures depend on the U, and this method can leave a real Mott insulator metallic.", "These are the figures of the magnetic order that is given, and can change much with that order.", "The remaining notes are on the crystal's structure and ground state.", "r²SCAN+U can choose the wrong magnetic order, or give one to a crystal that really has none."], "caution": "Some of these results are doubtful; see the notes after them.", "values": {"plasma_frequency_eV": 1.45, "rms_fermi_velocity_1e5_m_per_s": 2.75, "resistivity_times_mean_free_path_1e-16_ohm_m2": 83.1, "lowest_plasma_frequency_eV": 0.41, "highest_plasma_frequency_eV": 1.76, "resistivity_times_mean_free_path_along_best_axis_1e-16_ohm_m2": 57.9, "resistivity_times_mean_free_path_along_worst_axis_1e-16_ohm_m2": 474, "spin_polarisation_of_current_percent": 100}, "structure": {"cell": {"a": 5.419, "b": 12.848, "c": 5.433}, "sites": [["Sr", "4c", 0, 0.1055, 0.25], ["La", "4c", 0, 0.3909, 0.25], ["Mn", "4c", 0, 0.7534, 0.25], ["O", "4c", 0, 0.5732, 0.25], ["O", "4c", 0, 0.9154, 0.25], ["O", "8d", 0.25, 0.25, 0]], "relaxed_in": "r²SCAN+U (U = 1.7 eV on Mn)", "starting_structure": "a calculated one from the Alexandria database"}, "ground_state": {"method": "r²SCAN+U", "program": "dft", "energy_above_hull_meV_per_atom": 9, "magnetic_order": "ferromagnetic", "kind_of_order_is_decided_in_this_method": false}, "notes_on_the_results": {"notes": ["The plasma frequency is 1.76 eV along c, 1.73 along a and 0.41 along b, with a root mean square of 1.45.", "The resistivity times λ is 57.9 × 10⁻¹⁶ Ω m² along c, 59.8 along a and 474 along b, with a harmonic mean of 83.1.", "The mean plasma frequency is 1.45 eV for the majority spin and 0.00 eV for the minority spin, which add in squares. In these sums the two spins have 0.14 and 0.00 states per eV and atom. With one relaxation time, the current's spin polarisation is 100%, in favour of the majority spin.", "These figures aren't quite converged: between the two densest k-meshes that were used, the lowest, the middle and the highest plasma frequency differ by 0.00, 0.09 and 0.11 eV, and their root mean square by 6%.", "In this method it has few carriers, whose number rests on a slight overlap of the bands, so these figures are only rough.", "The remaining notes are on the crystal's structure and ground state.", "The crystal lies 9 meV per atom above another structure of this formula, one from our own calculations in space group Cmmm.", "The magnetic order is undecided, since the lowest states are too close to rank with confidence.", "The crystal comes out as a metal with its U, which suits insulators: a U favours moments, and an order of charges or orbitals that would open a gap can be missed."]}, "run_times": {"this_property": ["r²SCAN+U single point with band energies, 29 runs (14 atoms, 576 k-points, spin-polarised): from 24 s (bands at 80 k-points) to 81 s (bands at 320 k-points) on 16 vCPUs, summing to 23 min.", "BoltzTraP2, band interpolation and Boltzmann transport, 4 runs (14 atoms, 3 bands): from 4 s (469 irreducible k-points) to 10 s (1,283 irreducible k-points) on 4 vCPUs (Intel Xeon), summing to 24 s.", "BoltzTraP2, band interpolation and Boltzmann transport, 2 runs (14 atoms, 3 bands): 38 s (3,359 irreducible k-points) and 4.7 min (9,270 irreducible k-points) on 32 vCPUs (AMD EPYC).", "Together these used 9.0 vCPU-hours."]}}